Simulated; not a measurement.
{"formula": "Ca6Ga2O", "space_group": "P2_1/c", "property": "Bader charges", "method": {"name": "r²SCAN, with Bader's analysis of the density", "program": "our DFT code", "known_error": "In our tests on over 100 crystals, our DFT code's and VASP's mean charges of an element differed by 0.01 e in the median, and by about 0.3 e at most, in perchlorates, where our DFT code's match a calculation with all the electrons."}, "notes": ["A Bader charge is not an oxidation state: in a salt it's usually smaller, and in an alloy it also counts how the atoms share the space.", "Our own script averages the atoms' charges, and gives any maximum of the density on a bond between two like atoms of a non-metal or metalloid to those atoms.", "Electrons between the atoms, as in an electride, count as an atom's unless the density has a maximum there.", "The remaining notes are on the crystal's structure and ground state.", "r²SCAN can give a metal moments that are too large, or that the real one lacks, and can choose the wrong order."], "caution": "The crystal's structure or ground state is in some doubt; see the notes after the results.", "structure": {"cell": {"a": 6.897, "b": 7.067, "c": 11.92, "beta": 125.09}, "sites": [["Ca", "4e", 0.1593, 0.0142, 0.2397], ["Ca", "4e", 0.2368, 0.7207, 0.0415], ["Ca", "4e", 0.3228, 0.1986, 0.0422], ["Ga", "4e", 0.2643, 0.0495, 0.7499], ["O", "2a", 0, 0, 0]], "relaxed_in": "r²SCAN", "starting_structure": "a calculated one from the Alexandria database"}, "values": {"mean_charges_e": {"Ca": 1.25, "Ga": -2.7, "O": -1.59}, "mean_basin_volumes_Å3": {"Ca": 17.1, "Ga": 54.6, "O": 16.9}, "electrons_outside_the_atoms_per_formula_unit": 0.53}, "ground_state": {"method": "r²SCAN", "program": "our DFT code", "energy_above_hull_meV_per_atom": 63, "magnetic_order": "ferromagnetic", "kind_of_order_is_decided_in_this_method": false}, "notes_on_the_results": {"notes": ["The density has maxima away from the nuclei, whose 0.53 electrons per formula unit belong to no atom.", "The basins leave out 4% of the cell, where the density is under 0.001 electrons per bohr³ or belongs to no atom.", "The remaining notes are on the crystal's structure and ground state.", "The magnetic order is undecided, since a rougher run with opposed spins, which are slight within the atomic spheres, ended near or below parallel spins and wasn't followed up."]}, "run_times": {"this_property": ["Our DFT code, r²SCAN single point with Bader charges (18 atoms, 200 k-points, spin-polarised): 2.4 min on 16 vCPUs (AMD EPYC)."]}}